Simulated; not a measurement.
{"formula": "Fe2O(SO4)2·8H2O", "space_group": "P-1", "property": "band gap and magnetic moments under pressure", "method": {"name": "r²SCAN+U+rVV10 (U = 2.5 eV on Fe), from cells of slightly less and more volume with the shape and atoms relaxed, at 0 K", "program": "dft", "known_error": "In our tests of r²SCAN on nine mostly stiff crystals without moments, the gap's dE/d ln V was on average 1.0 eV from the measured one and its dE/dP 7 meV per GPa, though a soft crystal's error per GPa can be many times that, and those tests say nothing of a magnet's slopes."}, "notes": ["Its molecules, chains or layers are only weakly bound to one another, so the modulus, and any slope per GPa, is rough.", "The remaining notes are on the crystal's structure and ground state.", "In our tests on oxides, the gap in r²SCAN with a U missed measured ones by 0.5 eV on average, and was about as often too wide as too narrow.", "r²SCAN+U+rVV10 can choose the wrong magnetic order, or give one to a crystal that really has none."], "caution": "Some of these results are doubtful; see the notes after them.", "values": {"gap_slope_with_pressure_meV_per_GPa": null, "gap_slope_with_log_volume_eV": null, "least_direct_gap_slope_with_log_volume_eV": null, "log_moment_slope_with_log_volume": 0.02, "hydrostatic_bulk_modulus_GPa": 33.9}, "structure": {"cell": {"a": 7.104, "b": 8.876, "c": 10.861, "alpha": 106.58, "beta": 89.07, "gamma": 91.28}, "sites": [["Fe", "2i", 0.1616, 0.1005, 0.0414], ["Fe", "2i", 0.199, 0.8287, 0.7355], ["H", "2i", 0.0079, 0.2631, 0.9028], ["H", "2i", 0.0761, 0.3063, 0.7227], ["H", "2i", 0.0178, 0.0538, 0.6771], ["H", "2i", 0.1427, 0.3762, 1.0061], ["H", "2i", 0.1433, 0.7058, 0.2678], ["H", "2i", 0.1599, 0.9734, 0.5642], ["H", "2i", 0.2443, 0.5985, -0.027], ["H", "2i", 0.2847, 0.3649, 0.5949], ["H", "2i", 0.2731, 0.1047, 0.433], ["H", "2i", 0.2961, 0.6479, 0.485], ["H", "2i", 0.3245, 0.5652, 0.7642], ["H", "2i", 0.3838, 0.3164, 0.7078], ["H", "2i", 0.3677, 0.5728, 0.0801], ["H", "2i", 0.3971, 0.959, 0.4236], ["H", "2i", 0.4718, 0.702, 0.8302], ["H", "2i", 0.4782, 0.711, 0.5698], ["S", "2i", 0.1927, 0.3717, 0.322], ["S", "2i", 0.4704, 0.9018, 0.1514], ["O", "2i", 0.0159, 0.6459, 0.6767], ["O", "2i", 0.0284, 0.7544, 0.2523], ["O", "2i", 0.0514, 0.2855, 0.9929], ["O", "2i", 0.0799, 0.9433, 0.8867], ["O", "2i", 0.0718, 0.951, 0.6303], ["O", "2i", 0.2452, 0.5364, 0.3382], ["O", "2i", 0.2667, 0.2744, 0.1955], ["O", "2i", 0.2873, 0.3827, 0.6879], ["O", "2i", 0.2746, 0.3149, 0.4243], ["O", "2i", 0.2789, 0.9401, 0.1191], ["O", "2i", 0.2889, 0.5176, 0.0087], ["O", "2i", 0.3127, 0.0324, 0.4795], ["O", "2i", 0.3376, 0.6782, 0.8153], ["O", "2i", 0.3429, 0.7251, 0.5635], ["O", "2i", 0.4157, 0.1474, 0.9684], ["O", "2i", 0.4423, 0.9559, 0.7592], ["O", "2i", 0.4543, 0.7762, 0.2139]], "relaxed_in": "r²SCAN+U+rVV10 (U = 2.5 eV on Fe)", "starting_structure": "a measured one from the Crystallography Open Database"}, "ground_state": {"method": "r²SCAN+U+rVV10", "program": "dft", "energy_above_hull_meV_per_atom": 4, "band_gap_eV": 3.01, "magnetic_order": "ferrimagnetic"}, "notes_on_the_results": {"notes": ["With 2% less and more volume (steps of 0.02 in ln V), and the shape and atoms relaxed, in the same magnetic order, the pressure changes by +0.72 and −0.64 GPa, which is a bulk modulus of 33.9 GPa. Each 1% of volume changes a by 0.22%, b by 0.45% and c by 0.39%, and the angles too.", "The r²SCAN+U+rVV10 gap changes by −13 meV when squeezed and by −19 meV when stretched. Those make no single slope. The squeezed side alone gives a dE/d ln V of 0.67 eV and the stretched side −0.95, and neither counts as a result.", "The least direct gap changes by +13 meV when squeezed and by −25 meV when stretched. Those make no single slope. The squeezed side alone gives a dE/d ln V of −0.67 eV and the stretched side −1.24, and neither counts as a result.", "The integral of the spin density's size, which is 0.26 μB per atom, changes by −0.05% when squeezed and by +0.04% when stretched, so d ln m/d ln V is 0.02.", "The remaining notes are on the crystal's structure and ground state.", "Its opposed Fe moments are equal, as in an antiferromagnet, and it counts as ferrimagnetic only because no symmetry relates their sites."]}, "run_times": {"this_property": ["r²SCAN+U+rVV10 relaxation in a fixed cell, 11 runs (74 atoms, 72 k-points, spin-polarised): from 70 s (2 steps) to 8.7 min (8 steps) on 16 vCPUs, summing to 56 min.", "r²SCAN+U+rVV10 single point with band energies, 3 runs (74 atoms, 72 k-points, bands at 59 k-points, spin-polarised): 73 s to 3.4 min each on 16 vCPUs, summing to 7.5 min.", "Together these used 17 vCPU-hours."]}}